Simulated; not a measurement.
{"formula": "BaCuSi2P3", "space_group": "P2_1/m", "property": "dielectric response", "method": {"name": "r²SCAN perturbation theory, at 0 K", "program": "dft"}, "notes": ["In our tests on crystals that have gaps under 1.5 eV and no Pb or Bi, the electronic permittivity was up to 40% off.", "Our six compounds of Cu had electronic permittivities 15 to 38% too high.", "The indices and the reflectance, at normal incidence, hold well below the gap and above the vibrations, and the polarisability is by Clausius and Mossotti's relation. A single permittivity is a mean over directions, and the single index and the reflectance follow from the mean electronic permittivity. The principal indices are listed lowest first, and the birefringence is their spread.", "Tensors have x along a and y in the plane of a and b, and a Born tensor is that of the atom at its site's listed position, with a row for each direction of the field. An element's sites are numbered in the structure's order.", "The listed frequencies are harmonic, at Γ and transverse, with each degenerate set given once. Stability away from Γ wasn't calculated."], "caution": "Some of these results are doubtful; see the notes after them.", "structure": {"cell": {"a": 4.56, "b": 10.198, "c": 6.97, "beta": 109.24}, "sites": [["Ba", "2e", 0.2207, 0.25, 0.0088], ["Cu", "2e", 0.4138, 0.25, 0.5973], ["Si", "4f", 0.231, 0.559, 0.5274], ["P", "2e", 0.9147, 0.25, 0.3685], ["P", "4f", 0.3785, 0.5539, 0.2467]], "relaxed_in": "r²SCAN", "starting_structure": "a calculated one from the Open Quantum Materials Database"}, "values": {"static_permittivity": 15.4, "electronic_permittivity": 9.54, "ionic_permittivity": 5.82, "refractive_index": 3.09, "principal_refractive_indices": [2.709, 3.199, 3.326], "birefringence": 0.617, "reflectance_below_the_gap": 0.261, "electronic_polarisability_Å3_per_formula_unit": 27.0, "static_permittivity_tensor": [[15.8, 0, 0.6], [0, 17.2, 0], [0.6, 0, 13.1]], "electronic_permittivity_tensor": [[10.2, 0, 0.04], [0, 11.1, 0], [0.04, 0, 7.34]], "born_charges_e": [{"site": "Ba", "mean": 2.97, "tensor": [[2.73, 0, 0.18], [0, 2.47, 0], [0.03, 0, 3.72]]}, {"site": "Cu", "mean": 0.1, "tensor": [[0.23, 0, 0.17], [0, 0.21, 0], [0.13, 0, -0.16]]}, {"site": "Si", "mean": 1.79, "tensor": [[2.15, -0.7, -0.34], [-1.03, 2.49, -0.02], [-0.19, -0.1, 0.74]]}, {"site": "P1", "mean": -2.29, "tensor": [[-2.2, 0, 0.17], [0, -3.19, 0], [0.08, 0, -1.49]]}, {"site": "P2", "mean": -2.18, "tensor": [[-2.53, 0.39, 0.08], [0.31, -2.23, 0.36], [0.06, 0.11, -1.78]]}], "infrared_active_frequencies_cm-1": [71, 79, 83, 87, 108, 128, 138, 149, 199, 264, 272, 279, 313, 339, 443, 470, 474, 481], "permittivity_that_each_adds": [1.18, 0.31, 1.17, 0.0, 1.32, 0.0, 0.04, 0.11, 0.09, 0.02, 0.29, 0.32, 0.06, 0.01, 0.36, 0.02, 0.43, 0.09], "other_optical_frequencies_cm-1": [52, 64, 67, 86, 99, 114, 178, 198, 224, 232, 263, 268, 270, 337, 346, 390, 396, 440, 480, 499, 516], "highest_polar_longitudinal_frequency_cm-1": 503}, "ground_state": {"method": "r²SCAN", "program": "dft", "energy_above_hull_meV_per_atom": 9, "magnetic_order": "none"}, "notes_on_the_results": {"notes": ["The k-mesh may be coarse for the vibrations. It wasn't refined further, since a small error in their forces would change the static permittivity by under 4%.", "The least direct gap is only 1.34 eV in r²SCAN, whose gaps are usually too narrow, so the electronic permittivity and the figures that follow from it may be too large. In our tests r²SCAN's ε∞ was 7% above measurement in GaAs, but 29% in Cu₂O, whose band edge has d states.", "Of the 5.82 that the ions add to the mean permittivity, 1.32 comes from the vibration at 108 cm⁻¹ (kinetic energy 59% Ba, 18% Cu and 14% P), 1.18 from that at 71 cm⁻¹ (60% Ba, 15% Cu, 13% P and 11% Si) and 1.17 from that at 83 cm⁻¹ (57% Ba, 28% Cu and 11% P). The polar vibrations' mean frequency, weighted by what each adds and taken over inverse squares, is 99 cm⁻¹.", "The lowest optical vibration's kinetic energy is 50% Ba and 47% Cu, and the highest one's 81% Si and 19% P.", "The structure's symmetry forbids piezoelectricity.", "The remaining notes are on the crystal's structure and ground state.", "At its size, the gap in r²SCAN is typically 20 to 40% too narrow, by our tests, and can be under half the real one."], "on_the_method": {"known_error": "In our tests against measurements, in r²SCAN, electronic permittivities over 5, in transition metals' compounds, were typically 16% too high (12 crystals), and static ones under 20 in those compounds were 13% off (10, mostly measured at room temperature)."}}, "run_times": {"this_property": ["r²SCAN DFPT Γ-point phonons, permittivity and Born charges with their ground state (14 atoms, 90 k-points, 90-point k-mesh for the density and further k-points of its own for the field's response): 2.5 min on 16 vCPUs (AMD EPYC)."]}}